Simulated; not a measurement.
{"formula": "K2UTaO6", "space_group": "Fm-3m", "property": "electric field gradients and quadrupole couplings", "method": {"name": "r²SCAN+U (U = 1 eV on uranium)", "program": "dft", "known_error": "In our tests on 74 crystals, none a known magnet or with a U, 83 quadrupole couplings lay typically 10% from the measured ones, but small ones can be far off, and in four salts with nearly degenerate d orbitals Fe's Mössbauer splittings were mostly 1.6 to 3 times too large."}, "notes": ["The gradients are for atoms at rest. Vzz is the tensor's principal value of largest size. A coupling is the size of eQVzz/h, for the isotope's tabulated quadrupole moment Q (Stone, IAEA, INDC(NDS)-0833, 2021).", "Spin–orbit coupling is left out, which can move the gradients at and beside U and Ta. In our tests it moved some heavy elements' by next to nothing, and Bi's in Bi₂Se₃ by over half.", "The gradients are those of the magnetic state, whose order, uneven filling of the orbitals or slight distortion can give a site a gradient or an asymmetry that the structure's symmetry forbids. Where it makes a site's atoms differ, the largest is given. An NQR line leaves out the hyperfine field of that order, which would split it.", "The remaining notes are on the crystal's structure and ground state.", "The ground state's moments on uranium are the spins alone, without the orbital moments that spin–orbit coupling brings. The real moments on uranium, and their order, may be quite different, or they may vanish.", "In our tests on UO₂, CeO₂ and CeF₃, the gap in r²SCAN+U was about 1 to 3 eV too narrow (against the measured gaps in Chen and Kaltsoyannis, J. Phys. Chem. C 126, 11426, 2022; Lukens et al., Chemical Science, 2023; and Itoh et al., Journal of Luminescence, 2009).", "With spin–orbit coupling a gap in r²SCAN+U is usually too narrow, so it needn't be nearer the real one than the gap without.", "r²SCAN+U can choose the wrong magnetic order, or give one to a crystal that really has none."], "caution": "The crystal's structure or ground state is in some doubt; see the notes after the results.", "values": {"sites": {"K": {"Vzz_1e21_V_per_m2": 0.0}, "U": {"Vzz_1e21_V_per_m2": 0.0}, "Ta": {"Vzz_1e21_V_per_m2": 0.0}, "O": {"Vzz_1e21_V_per_m2": 1.69, "asymmetry": 0.0, "Vzz_axis": "along ⟨100⟩ (along its bonds to Ta and U)", "isotope": "17O", "quadrupole_coupling_size_MHz": 1.05, "highest_NQR_line_MHz": 0.314}}}, "structure": {"cell": {"a": 8.303}, "sites": [["K", "8c", 0.25, 0.25, 0.25], ["U", "4a", 0, 0, 0], ["Ta", "4b", 0.5, 0.5, 0.5], ["O", "24e", 0.2599, 0, 0]], "relaxed_in": "r²SCAN+U (U = 1 eV on uranium)", "starting_structure": "a calculated one from the Alexandria database"}, "ground_state": {"method": "r²SCAN+U", "program": "dft", "energy_above_hull_meV_per_atom": 10, "magnetic_order": "antiferromagnetic"}, "notes_on_the_results": {"notes": ["Among the atoms of O, Vzz lies along 3 different directions.", "By Löwdin's projections, O's p orbital along the axis of Vzz holds 1.59 electrons, and the two across it 1.68 each on average. These counts move charge from anions to cations, so they compare only between sites with like neighbours, and to about 0.03 electron. In our tests an imbalance of under 0.2 electron followed the gradient poorly.", "The remaining notes are on the crystal's structure and ground state.", "The electrons with a U may settle in several states, and this is the lowest that a search found in this cell."]}, "run_times": {"this_property": ["r²SCAN+U single point with electric field gradients (20 atoms, 256 k-points, spin-polarised): 38 s on 16 vCPUs (Intel Xeon).", "r²SCAN+U single point (20 atoms, 256 k-points, spin-polarised): 57 s on 16 vCPUs (Intel Xeon).", "Together these used 25 vCPU-minutes."]}}